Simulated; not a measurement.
{"material": "Sc₃RuC₄ on BeTe(001)", "family": "metallic compounds on III–V and II–VI semiconductors", "design": {"semiconductor": "BeTe", "face": "(001)", "contact": "Sc3RuC4"}, "name": "Sc₃RuC₄ on BeTe(001)", "semiconductor": "BeTe", "semiconductor_face": "(001)", "contact": "Sc3RuC4", "contact_structure": "relaxed from COD 4302610", "contact_space_group": "Immm", "spin": "none, so any magnetic order is left out", "terminating_element": null, "segregated_element": null, "method": "Periodic cells of alternating semiconductor and contact, each with two interfaces and its own orientation of the contact, which takes the strain. The learned potential PET-MAD chose each cell's endings and arrangement. Our DFT code then relaxed all but the semiconductor's middle in r²SCAN (PAW, 480 eV). A barrier joins r²SCAN's Fermi level to the bulk's HSE06 band edges through the electrostatic potential in that middle, with spin–orbit coupling in the valence edge. It and the interface energy are means of the cell's two interfaces. The interface energy is against the bulk semiconductor and the strained contact, whose strain energy is the learned potential's, at the chemical potentials given, and against the pure element for any added atoms. A relaxation has settled once its forces are under 0.12 eV/Å and the next step promises under 0.03 eV, or once they are under 0.35 eV/Å and two steps have gained under 0.03 eV.", "check_against_measurements": {"summary": "This method failed its comparison with measurements on such contacts. Against 47 published barriers of cleanly laid contacts on III–V crystals, nearly all pure metals and two on an antimony-covered face, it was 0.30 eV off (root mean square), and 0.19 eV too low on average. The difference between two contacts on one crystal was 0.22 eV off, which is worse than the 0.17 eV of predicting none, though the difference between two semiconductors under one metal did beat that. These compounds, the ordered alloys and interface energies are unchecked. So these values are this method's, and aren't known to be a real contact's.", "properties": {}}, "notes": ["every interface is clean and at 0 K; the search lets the outer 3 to 4 Å of each crystal mix, which for a reactive metal can take up most or all of the contact, as that may be only 11 Å thick", "the search is short and can miss the lowest arrangement, and the barriers have no image lowering or band bending", "the k-mesh is shifted to leave out the zone's centre, so states at a band's very edge aren't sampled; a negative barrier means that the Fermi level lies in the band, and its size is rough", "VASP supplied the band edges' small steps from the k-mesh to the true extrema, and the spin–orbit shift", "the comparison with measurements above has no II–VI crystal; in a separate one, electron barriers on ZnS, ZnTe and CdTe were nearly 0.4 eV too low"], "caution": "Some of these results are doubtful; see the notes after them.", "electron_barrier_eV": 1.09, "hole_barrier_eV": 1.32, "hse06_band_gap_eV": 2.41, "interface_energy_J_per_m2": 0.08, "values_are": "means over the cells", "cells_without_a_result": 0, "barrier_standard_error_eV": 0.19, "barrier_standard_error_is": "from the difference between a cell's two interfaces", "chemical_potentials_against_the_elements_eV": {"Be": -0.47, "Te": -0.47, "Sc": -0.59, "Ru": -1.76, "C": -0.44}, "cells": [{"contact_face": "(001)", "contact_strains_percent": [6.2, 1.3], "area_angstrom2": 112.1, "formula": "C56Be54Ru14Sc58Te63", "electron_barrier_eV": 1.17, "hole_barrier_eV": 1.24, "interface_energy_J_per_m2": -0.01, "rough_electron_barriers_at_the_semiconductors_upper_and_lower_faces_from_the_field_in_its_middle_eV": [1.56, 0.79], "k_mesh": [6, 2, 1], "largest_force_eV_per_angstrom": 0.102, "relaxation_settled": true, "thickest_mixed_layer_angstrom": 2.5, "contact_atoms": 128, "contact_atoms_over_3.6_angstrom_from_the_semiconductors": 101, "structure_from_the_learned_potential": {"lattice_angstrom": [[4.002, 4.002, 0.0], [-16.009, 12.007, 0.0], [6.418, -5.431, 39.638]], "species": ["C", "C", "C", "C", "C", "C", "C", "C", "C", "C", "C", "C", "C", "C", "Sc", "Sc", "Sc", "Sc", "Sc", "Sc", "Sc", "Sc", "Sc", "Sc", "Sc", "Sc", "Sc", "Sc", "Te", "Te", "Te", "Te", "Te", "Sc", "Te", "Te", "Be", "Be", "Be", "Be", "Be", "Be", "Te", "Te", "Te", "Te", "Te", "Te", "Te", "Be", "Be", "Be", "Be", "Be", "Be", "Be", "Te", "Te", "Te", "Te", "Te", "Te", "Te", "Be", "Be", "Be", "Be", "Be", "Be", "Be", "Te", "Te", "Te", "Te", "Te", "Te", "Te", "Be", "Be", "Be", "Be", "Be", "Be", "Be", "Te", "Te", "Te", "Te", "Te", "Te", "Te", "Be", "Be", "Be", "Be", "Be", "Be", "Be", "Te", "Te", "Te", "Te", "Te", "Te", "Te", "Be", "Be", "Be", "Be", "Be", "Be", "Be", "Te", "Te", "Te", "Te", "Te", "Te", "Te", "Be", "Be", "Be", "Be", "Be", "Be", "Be", "Te", "Te", "Te", "Te", "Te", "Te", "Te", "Be", "Be", "Sc", "Be", "Be", "Be", "Te", "Te", "Te", "Te", "Te", "Te", "Te", "Be", "Sc", "Sc", "Sc", "Sc", "Sc", "Sc", "Sc", "Sc", "Sc", "Sc", "Sc", "Sc", "Sc", "Sc", "C", "C", "C", "C", "C", "C", "C", "C", "C", "C", "C", "C", "C", "C", "Ru", "Ru", "Ru", "Ru", "Ru", "Ru", "Ru", "Sc", "Sc", "Sc", "Sc", "Sc", "Sc", "Sc", "C", "C", "C", "C", "C", "C", "C", "C", "C", "C", "C", "C", "C", "C", "Sc", "Sc", "Sc", "Sc", "Sc", "Sc", "Sc", "Sc", "Sc", "Sc", "Sc", "Sc", "Sc", "Sc", "C", "C", "C", "C", "C", "C", "C", "C", "C", "C", "C", "C", "C", "C", "Ru", "Ru", "Ru", "Ru", "Ru", "Ru", "Ru", "Sc", "Sc", "Sc", "Sc", "Sc", "Sc", "Sc"], "cartesian_positions_angstrom": [[-8.068, 11.468, -15.192], [-11.503, 12.034, -15.167], [-8.68, 6.924, -15.158], [-11.929, 8.923, -15.181], [-8.49, 8.374, -15.16], [-2.103, 2.709, -15.02], [1.663, 5.21, -15.04], [-11.307, 13.489, -15.136], [-1.548, 7.349, -15.03], [-5.024, 7.874, -15.089], [-14.947, 12.569, -15.063], [-5.213, 6.421, -15.031], [-1.761, 5.88, -14.946], [1.273, 2.021, -14.976], [-6.612, 9.653, -14.686], [-13.363, 10.737, -14.684], [-3.15, 9.188, -14.508], [-0.208, 3.974, -14.382], [3.182, 3.255, -14.473], [-9.994, 10.184, -14.523], [-3.651, 4.636, -14.447], [-2.072, 1.901, -13.02], [-7.973, 12.163, -13.084], [-8.788, 7.644, -13.054], [-11.153, 12.683, -13.054], [-1.78, 6.856, -12.909], [-14.62, 13.031, -12.935], [-5.319, 7.316, -12.956], [-7.139, 9.695, -11.773], [-12.823, 10.591, -11.768], [-3.477, 9.479, -11.546], [-12.495, 14.662, -11.475], [-3.796, 5.394, -11.412], [-9.987, 10.105, -11.043], [-0.182, 2.372, -11.017], [-0.006, 5.712, -11.035], [-10.401, 14.223, -9.941], [-5.726, 5.827, -9.885], [-5.587, 9.861, -9.926], [1.837, 2.168, -9.74], [-2.005, 5.874, -9.737], [-2.084, 2.013, -9.611], [-9.902, 8.003, -8.81], [-10.061, 12.085, -8.789], [-5.882, 7.888, -8.57], [-14.072, 12.107, -8.48], [-1.974, 7.919, -8.429], [1.988, 4.041, -8.269], [-2.059, 3.989, -8.265], [-7.98, 12.02, -7.29], [-8.004, 8.012, -7.194], [-11.962, 12.001, -7.162], [-3.988, 7.992, -7.03], [0.023, 0.012, -6.959], [-4.053, 3.991, -6.932], [-0.026, 4.005, -6.925], [-11.986, 9.981, -5.773], [-4.006, 10.034, -5.712], [-7.998, 10.029, -5.791], [-0.013, 6.003, -5.587], [-4.015, 6.018, -5.624], [-11.986, 13.967, -5.677], [0.002, 1.995, -5.596], [-6.004, 10.006, -4.245], [-2.001, 6.004, -4.245], [-6.004, 6.004, -4.245], [2.001, 2.001, -4.245], [-2.001, 2.001, -4.245], [-10.006, 10.006, -4.245], [-10.006, 14.008, -4.245], [-10.006, 8.005, -2.83], [-2.001, 8.005, -2.83], [-6.004, 8.005, -2.83], [2.001, 4.002, -2.83], [-2.001, 4.002, -2.83], [-10.006, 12.007, -2.83], [-14.008, 12.007, -2.83], [-4.002, 8.005, -1.415], [0.0, 4.002, -1.415], [-4.002, 4.002, -1.415], [-12.007, 12.007, -1.415], [0.0, 0.0, -1.415], [-8.005, 8.005, -1.415], [-8.005, 12.007, -1.415], [-4.002, 10.006, 0.0], [0.0, 6.004, 0.0], [-4.002, 6.004, 0.0], [-12.007, 14.008, 0.0], [0.0, 2.001, 0.0], [-8.005, 10.006, 0.0], [-12.007, 10.006, 0.0], [-2.001, 6.004, 1.415], [2.001, 2.001, 1.415], [-2.001, 2.001, 1.415], [-10.006, 10.006, 1.415], [-10.006, 14.008, 1.415], [-6.004, 6.004, 1.415], [-6.004, 10.006, 1.415], [-2.001, 8.005, 2.83], [2.001, 4.002, 2.83], [-2.001, 4.002, 2.83], [-10.006, 12.007, 2.83], [-14.008, 12.007, 2.83], [-6.004, 8.005, 2.83], [-10.006, 8.005, 2.83], [0.0, 4.002, 4.245], [-12.007, 12.007, 4.245], [0.0, 0.0, 4.245], [-8.005, 8.005, 4.245], [-8.005, 12.007, 4.245], [-4.002, 4.002, 4.245], [-4.002, 8.005, 4.245], [0.005, 6.005, 5.71], [-11.998, 14.034, 5.716], [0.054, 2.006, 5.683], [-8.036, 9.999, 5.617], [-12.024, 10.033, 5.635], [-4.026, 5.97, 5.657], [-3.997, 9.982, 5.645], [-6.035, 9.973, 6.967], [-10.044, 10.052, 6.999], [-6.01, 5.865, 7.074], [-9.963, 14.158, 7.103], [-2.066, 6.07, 7.071], [-1.907, 1.849, 7.091], [2.014, 2.06, 7.212], [-10.089, 8.005, 8.324], [-6.046, 7.942, 8.34], [-9.924, 12.06, 8.456], [-1.996, 3.992, 8.502], [2.102, 4.036, 8.669], [-2.039, 7.915, 8.642], [-14.014, 12.044, 8.678], [-8.077, 7.968, 9.582], [-11.926, 12.31, 9.648], [0.193, 5.868, 9.666], [-4.186, 8.107, 9.839], [-7.954, 11.831, 9.844], [-1.775, 3.584, 10.779], [-8.167, 9.77, 11.07], [-4.314, 10.181, 11.065], [-11.475, 13.202, 11.906], [-11.815, 9.095, 11.977], [0.912, 1.683, 12.041], [-4.798, 6.896, 11.988], [-1.174, 6.683, 12.133], [-2.415, 2.206, 12.165], [3.062, 3.693, 13.145], [-0.191, 4.138, 13.201], [-13.443, 11.226, 13.157], [-9.819, 10.797, 13.154], [-6.809, 5.09, 13.191], [-6.258, 9.941, 13.179], [-3.331, 4.707, 13.255], [-7.788, 12.604, 14.813], [-2.152, 2.145, 14.824], [-5.007, 7.311, 14.805], [-11.319, 13.136, 14.8], [1.235, 1.634, 14.892], [-8.376, 7.982, 14.744], [-1.496, 6.728, 14.96], [-9.892, 9.872, 15.262], [-13.385, 10.395, 15.304], [-6.905, 6.03, 15.277], [-12.837, 14.915, 15.34], [3.347, 4.339, 15.353], [-6.475, 9.233, 15.274], [-13.204, 11.838, 15.332], [-6.288, 10.704, 15.274], [-9.732, 11.331, 15.329], [-0.079, 4.882, 15.396], [-0.223, 3.447, 15.403], [-3.452, 5.48, 15.389], [-3.086, 8.58, 15.347], [-3.635, 4.039, 15.415], [0.312, 6.447, 16.991], [-0.556, 1.927, 16.986], [-3.402, 7.085, 16.954], [-9.946, 8.227, 16.89], [-6.771, 7.678, 16.902], [-9.69, 12.851, 16.941], [-12.821, 13.333, 16.962], [-1.838, 4.517, 16.974], [1.587, 3.844, 16.97], [-5.311, 5.04, 16.93], [-8.103, 10.312, 16.862], [-4.715, 9.656, 16.861], [-11.549, 10.763, 16.906], [-14.974, 11.415, 16.943], [-0.011, 4.904, 18.503], [3.418, 4.339, 18.487], [-3.492, 5.502, 18.45], [-6.314, 10.68, 18.443], [-6.934, 6.089, 18.459], [-9.73, 11.236, 18.466], [-13.135, 11.792, 18.505], [-3.683, 4.068, 18.459], [-0.224, 3.478, 18.51], [-3.138, 8.67, 18.469], [-9.912, 9.81, 18.452], [-6.535, 9.258, 18.442], [-13.357, 10.377, 18.499], [-12.767, 14.913, 18.483], [-1.575, 6.789, 19.167], [-2.121, 2.188, 19.25], [-5.043, 7.385, 19.2], [-7.83, 12.534, 19.194], [-8.426, 7.957, 19.22], [-11.246, 13.078, 19.271], [1.322, 1.629, 19.215], [-0.125, 4.204, 20.714], [3.348, 3.623, 20.685], [-3.58, 4.789, 20.631], [-6.457, 9.964, 20.678], [-7.021, 5.368, 20.697], [-9.825, 10.524, 20.708], [-13.236, 11.078, 20.756], [-2.033, 2.915, 21.421], [1.458, 2.342, 21.432], [-1.47, 7.493, 21.373], [-8.35, 8.659, 21.455], [-4.948, 8.088, 21.409], [-11.724, 9.239, 21.463], [-11.135, 13.797, 21.492], [-1.684, 6.072, 21.372], [1.801, 5.485, 21.43], [-5.126, 6.659, 21.399], [-7.935, 11.826, 21.457], [-8.57, 7.239, 21.439], [-11.316, 12.371, 21.511], [-14.767, 12.934, 21.451], [-2.016, 4.525, 22.895], [1.763, 3.91, 22.938], [-5.137, 5.036, 22.89], [-8.159, 10.244, 23.023], [-4.868, 9.667, 22.95], [-11.377, 10.802, 23.062], [-15.069, 11.421, 23.007], [0.136, 6.447, 22.926], [-0.389, 1.988, 22.962], [-3.292, 7.111, 22.926], [-10.129, 8.232, 23.082], [-6.748, 7.609, 22.982], [-9.518, 12.874, 23.1], [-12.955, 13.343, 23.058]]}, "structure_relaxed_in_r2scan": {"lattice_angstrom": [[4.002, 4.002, 0.0], [-16.009, 12.007, 0.0], [6.4, -5.314, 39.626]], "species": ["C", "C", "C", "C", "C", "C", "C", "C", "C", "C", "C", "C", "C", "C", "Sc", "Sc", "Sc", "Sc", "Sc", "Sc", "Sc", "Sc", "Sc", "Sc", "Sc", "Sc", "Sc", "Sc", "Te", "Te", "Te", "Te", "Te", "Sc", "Te", "Te", "Be", "Be", "Be", "Be", "Be", "Be", "Te", "Te", "Te", "Te", "Te", "Te", "Te", "Be", "Be", "Be", "Be", "Be", "Be", "Be", "Te", "Te", "Te", "Te", "Te", "Te", "Te", "Be", "Be", "Be", "Be", "Be", "Be", "Be", "Te", "Te", "Te", "Te", "Te", "Te", "Te", "Be", "Be", "Be", "Be", "Be", "Be", "Be", "Te", "Te", "Te", "Te", "Te", "Te", "Te", "Be", "Be", "Be", "Be", "Be", "Be", "Be", "Te", "Te", "Te", "Te", "Te", "Te", "Te", "Be", "Be", "Be", "Be", "Be", "Be", "Be", "Te", "Te", "Te", "Te", "Te", "Te", "Te", "Be", "Be", "Be", "Be", "Be", "Be", "Be", "Te", "Te", "Te", "Te", "Te", "Te", "Te", "Be", "Be", "Sc", "Be", "Be", "Be", "Te", "Te", "Te", "Te", "Te", "Te", "Te", "Be", "Sc", "Sc", "Sc", "Sc", "Sc", "Sc", "Sc", "Sc", "Sc", "Sc", "Sc", "Sc", "Sc", "Sc", "C", "C", "C", "C", "C", "C", "C", "C", "C", "C", "C", "C", "C", "C", "Ru", "Ru", "Ru", "Ru", "Ru", "Ru", "Ru", "Sc", "Sc", "Sc", "Sc", "Sc", "Sc", "Sc", "C", "C", "C", "C", "C", "C", "C", "C", "C", "C", "C", "C", "C", "C", "Sc", "Sc", "Sc", "Sc", "Sc", "Sc", "Sc", "Sc", "Sc", "Sc", "Sc", "Sc", "Sc", "Sc", "C", "C", "C", "C", "C", "C", "C", "C", "C", "C", "C", "C", "C", "C", "Ru", "Ru", "Ru", "Ru", "Ru", "Ru", "Ru", "Sc", "Sc", "Sc", "Sc", "Sc", "Sc", "Sc"], "cartesian_positions_angstrom": [[-8.092, 11.428, -15.211], [-11.501, 11.996, -15.214], [-8.748, 6.881, -15.185], [-11.928, 8.877, -15.209], [-8.519, 8.312, -15.192], [-2.109, 2.578, -15.018], [1.623, 5.116, -15.073], [-11.272, 13.43, -15.198], [-1.545, 7.24, -15.05], [-5.054, 7.785, -15.13], [-14.946, 12.537, -15.145], [-5.248, 6.33, -15.082], [-1.81, 5.79, -14.984], [1.276, 1.988, -15.081], [-6.647, 9.59, -14.686], [-13.361, 10.702, -14.706], [-3.214, 9.138, -14.561], [-0.267, 3.906, -14.487], [3.223, 3.178, -14.558], [-10.002, 10.142, -14.548], [-3.694, 4.527, -14.461], [-1.861, 1.661, -13.026], [-8.002, 12.135, -13.113], [-8.752, 7.604, -13.066], [-11.255, 12.643, -13.083], [-1.987, 6.775, -12.946], [-14.726, 13.045, -13.03], [-5.265, 7.243, -13.01], [-7.196, 9.699, -11.771], [-12.829, 10.533, -11.776], [-3.531, 9.45, -11.53], [-12.482, 14.652, -11.466], [-3.83, 5.418, -11.269], [-10.014, 10.091, -11.056], [-0.158, 2.382, -10.956], [0.009, 5.825, -11.181], [-10.416, 14.252, -9.963], [-5.772, 5.805, -9.87], [-5.599, 9.822, -9.964], [1.846, 2.18, -9.74], [-1.952, 5.887, -9.768], [-2.105, 2.033, -9.66], [-9.908, 7.951, -8.783], [-10.08, 12.113, -8.767], [-5.898, 7.879, -8.545], [-14.077, 12.115, -8.465], [-1.97, 7.911, -8.396], [1.974, 4.068, -8.279], [-2.039, 4.0, -8.282], [-7.989, 12.017, -7.292], [-8.007, 8.006, -7.187], [-11.976, 12.007, -7.159], [-3.991, 7.979, -7.029], [0.008, 0.027, -6.972], [-4.032, 3.997, -6.943], [-0.022, 4.004, -6.93], [-11.988, 9.985, -5.758], [-4.005, 10.028, -5.697], [-8.004, 10.028, -5.773], [-0.009, 6.006, -5.581], [-4.013, 6.012, -5.608], [-11.994, 13.981, -5.668], [0.001, 2.002, -5.584], [-6.004, 10.006, -4.245], [-2.001, 6.004, -4.245], [-6.004, 6.004, -4.245], [2.001, 2.001, -4.245], [-2.001, 2.001, -4.245], [-10.006, 10.006, -4.245], [-10.006, 14.008, -4.245], [-10.006, 8.005, -2.83], [-2.001, 8.005, -2.83], [-6.004, 8.005, -2.83], [2.001, 4.002, -2.83], [-2.001, 4.002, -2.83], [-10.006, 12.007, -2.83], [-14.008, 12.007, -2.83], [-4.002, 8.005, -1.415], [0.0, 4.002, -1.415], [-4.002, 4.002, -1.415], [-12.007, 12.007, -1.415], [0.0, 0.0, -1.415], [-8.005, 8.005, -1.415], [-8.005, 12.007, -1.415], [-4.002, 10.006, 0.0], [0.0, 6.004, 0.0], [-4.002, 6.004, 0.0], [-12.007, 14.008, 0.0], [0.0, 2.001, 0.0], [-8.005, 10.006, 0.0], [-12.007, 10.006, 0.0], [-2.001, 6.004, 1.415], [2.001, 2.001, 1.415], [-2.001, 2.001, 1.415], [-10.006, 10.006, 1.415], [-10.006, 14.008, 1.415], [-6.004, 6.004, 1.415], [-6.004, 10.006, 1.415], [-2.001, 8.005, 2.83], [2.001, 4.002, 2.83], [-2.001, 4.002, 2.83], [-10.006, 12.007, 2.83], [-14.008, 12.007, 2.83], [-6.004, 8.005, 2.83], [-10.006, 8.005, 2.83], [0.0, 4.002, 4.245], [-12.007, 12.007, 4.245], [0.0, 0.0, 4.245], [-8.005, 8.005, 4.245], [-8.005, 12.007, 4.245], [-4.002, 4.002, 4.245], [-4.002, 8.005, 4.245], [0.012, 6.011, 5.697], [-12.008, 14.03, 5.696], [0.046, 2.002, 5.666], [-8.037, 10.003, 5.609], [-12.02, 10.031, 5.624], [-4.016, 5.972, 5.655], [-4.001, 9.99, 5.625], [-6.03, 9.981, 6.957], [-10.045, 10.05, 7.004], [-6.016, 5.876, 7.066], [-9.964, 14.144, 7.089], [-2.047, 6.042, 7.088], [-1.902, 1.914, 7.113], [2.002, 2.041, 7.188], [-10.106, 8.006, 8.316], [-6.048, 7.966, 8.321], [-9.926, 12.053, 8.459], [-1.992, 3.987, 8.553], [2.117, 4.028, 8.597], [-2.051, 7.931, 8.599], [-14.0, 12.024, 8.646], [-8.084, 8.0, 9.554], [-11.924, 12.325, 9.668], [0.27, 5.846, 9.743], [-4.19, 8.114, 9.831], [-7.957, 11.824, 9.874], [-1.489, 3.445, 10.845], [-8.196, 9.763, 11.08], [-4.314, 10.202, 10.994], [-11.54, 13.242, 11.938], [-11.797, 9.082, 11.987], [0.772, 1.833, 11.938], [-4.923, 7.027, 12.033], [-1.268, 6.693, 12.089], [-2.449, 2.228, 12.21], [3.075, 3.771, 13.163], [-0.208, 4.25, 13.253], [-13.454, 11.238, 13.195], [-9.883, 10.853, 13.163], [-6.862, 5.174, 13.228], [-6.235, 9.967, 13.16], [-3.46, 4.742, 13.261], [-7.816, 12.649, 14.812], [-2.166, 2.242, 14.852], [-5.015, 7.375, 14.84], [-11.388, 13.193, 14.855], [1.176, 1.694, 14.83], [-8.417, 8.041, 14.767], [-1.529, 6.795, 14.934], [-9.921, 9.926, 15.279], [-13.45, 10.447, 15.34], [-6.916, 6.096, 15.311], [-12.904, 14.991, 15.348], [3.312, 4.402, 15.37], [-6.488, 9.273, 15.261], [-13.265, 11.881, 15.358], [-6.323, 10.745, 15.248], [-9.774, 11.378, 15.334], [-0.081, 4.956, 15.426], [-0.249, 3.529, 15.427], [-3.455, 5.536, 15.404], [-3.093, 8.656, 15.376], [-3.677, 4.113, 15.421], [0.214, 6.537, 16.966], [-0.431, 1.96, 16.968], [-3.356, 7.135, 16.934], [-10.043, 8.301, 16.869], [-6.816, 7.725, 16.876], [-9.586, 12.879, 16.905], [-13.128, 13.419, 16.933], [-1.857, 4.559, 16.98], [1.55, 3.97, 16.97], [-5.314, 5.12, 16.937], [-8.123, 10.349, 16.858], [-4.748, 9.702, 16.865], [-11.587, 10.878, 16.91], [-15.068, 11.386, 16.952], [-0.034, 4.968, 18.492], [3.391, 4.39, 18.498], [-3.49, 5.572, 18.446], [-6.332, 10.738, 18.417], [-6.948, 6.159, 18.424], [-9.752, 11.302, 18.445], [-13.197, 11.856, 18.471], [-3.706, 4.122, 18.453], [-0.261, 3.53, 18.494], [-3.159, 8.725, 18.44], [-9.969, 9.868, 18.428], [-6.581, 9.308, 18.417], [-13.414, 10.416, 18.466], [-12.854, 14.962, 18.494], [-1.587, 6.844, 19.175], [-2.148, 2.248, 19.227], [-5.042, 7.433, 19.174], [-7.869, 12.598, 19.196], [-8.454, 8.015, 19.194], [-11.312, 13.139, 19.224], [1.27, 1.677, 19.248], [-0.177, 4.265, 20.675], [3.28, 3.683, 20.693], [-3.602, 4.852, 20.616], [-6.464, 10.011, 20.643], [-7.027, 5.427, 20.639], [-9.87, 10.584, 20.675], [-13.292, 11.135, 20.694], [-2.059, 2.977, 21.402], [1.403, 2.398, 21.443], [-1.491, 7.567, 21.359], [-8.371, 8.733, 21.418], [-4.937, 8.159, 21.366], [-11.76, 9.296, 21.455], [-11.174, 13.86, 21.463], [-1.714, 6.125, 21.363], [1.734, 5.532, 21.404], [-5.147, 6.714, 21.367], [-7.987, 11.869, 21.44], [-8.593, 7.297, 21.401], [-11.4, 12.428, 21.474], [-14.815, 12.967, 21.461], [-1.982, 4.562, 22.892], [1.564, 3.974, 22.935], [-5.22, 5.124, 22.877], [-8.192, 10.284, 22.978], [-4.803, 9.724, 22.907], [-11.559, 10.86, 23.039], [-14.968, 11.438, 23.007], [0.089, 6.534, 22.883], [-0.463, 1.987, 22.926], [-3.3, 7.162, 22.872], [-10.171, 8.276, 23.007], [-6.746, 7.69, 22.904], [-9.572, 12.876, 23.044], [-12.987, 13.45, 23.022]]}}, {"contact_face": "(101)", "contact_strains_percent": [-1.1, -6.1], "area_angstrom2": 80.1, "formula": "C36Be40Ru9Sc36Te45", "electron_barrier_eV": 0.9, "hole_barrier_eV": 1.5, "interface_energy_J_per_m2": 0.07, "k_mesh": [4, 4, 1], "largest_force_eV_per_angstrom": 0.113, "relaxation_settled": true, "thickest_mixed_layer_angstrom": 0.0, "contact_atoms": 81, "contact_atoms_over_3.6_angstrom_from_the_semiconductors": 63, "structure_from_the_learned_potential": {"lattice_angstrom": [[4.002, 8.005, 0.0], [-8.005, 4.002, 0.0], [-0.973, 0.811, 37.274]], "species": ["C", "C", "C", "C", "C", "C", "Ru", "Ru", "Ru", "C", "C", "C", "C", "C", "C", "Sc", "Sc", "Sc", "Sc", "Sc", "Sc", "Sc", "Sc", "Sc", "Te", "Te", "Te", "Te", "Te", "Be", "Be", "Be", "Be", "Be", "Te", "Te", "Te", "Te", "Te", "Be", "Be", "Be", "Be", "Be", "Te", "Te", "Te", "Te", "Te", "Be", "Be", "Be", "Be", "Be", "Te", "Te", "Te", "Te", "Te", "Be", "Be", "Be", "Be", "Be", "Te", "Te", "Te", "Te", "Te", "Be", "Be", "Be", "Be", "Be", "Te", "Te", "Te", "Te", "Te", "Be", "Be", "Be", "Be", "Be", "Te", "Te", "Te", "Te", "Te", "Be", "Be", "Be", "Be", "Be", "Te", "Te", "Te", "Te", "Te", "Be", "Be", "Be", "Be", "Be", "Te", "Te", "Te", "Te", "Te", "Sc", "Sc", "Sc", "Sc", "Sc", "Sc", "Sc", "Sc", "Sc", "C", "C", "C", "C", "C", "C", "Ru", "Ru", "Ru", "C", "C", "C", "C", "C", "C", "Sc", "Sc", "Sc", "Sc", "Sc", "Sc", "Sc", "Sc", "Sc", "C", "C", "C", "C", "C", "C", "Ru", "Ru", "Ru", "C", "C", "C", "C", "C", "C", "Sc", "Sc", "Sc", "Sc", "Sc", "Sc", "Sc", "Sc", "Sc"], "cartesian_positions_angstrom": [[-2.127, 6.11, -15.798], [-7.499, 4.333, -15.781], [-6.142, 4.79, -15.793], [-3.49, 5.668, -15.784], [0.52, 7.017, -15.767], [1.866, 7.454, -15.685], [-1.281, 8.041, -15.411], [-5.312, 6.683, -15.386], [-1.305, 1.329, -15.209], [-3.108, 9.012, -14.871], [-0.45, 9.926, -14.841], [-0.459, 3.225, -14.804], [-3.088, 2.366, -14.763], [-4.464, 8.521, -14.768], [0.918, 3.654, -14.766], [-0.405, 5.46, -14.454], [-4.449, 10.767, -14.39], [-4.439, 4.171, -14.36], [-3.082, 6.906, -13.861], [-7.153, 5.497, -13.805], [0.76, 8.269, -13.685], [-1.911, 9.785, -13.179], [-1.849, 3.173, -13.046], [-5.815, 8.217, -12.995], [-0.048, 5.993, -11.595], [-4.118, 5.853, -11.449], [-4.112, 10.161, -11.39], [0.121, 9.921, -11.215], [0.074, 2.069, -11.151], [-2.065, 5.982, -10.008], [1.917, 5.998, -9.942], [-2.035, 10.017, -9.916], [-5.95, 6.012, -9.798], [-1.927, 2.016, -9.754], [-2.022, 7.982, -8.583], [-5.991, 3.979, -8.485], [-1.993, 4.054, -8.487], [1.989, 7.965, -8.484], [2.025, 4.041, -8.488], [-0.026, 7.999, -7.089], [-3.981, 8.017, -7.072], [4.002, 7.981, -7.062], [-3.996, 4.004, -7.052], [0.01, 4.022, -7.058], [-0.0, 9.996, -5.681], [-4.004, 6.011, -5.675], [-3.991, 9.999, -5.663], [-0.001, 1.997, -5.686], [-0.002, 6.014, -5.669], [2.001, 6.004, -4.245], [-2.001, 2.001, -4.245], [-2.001, 6.004, -4.245], [-2.001, 10.006, -4.245], [-6.004, 6.004, -4.245], [2.001, 8.005, -2.83], [-2.001, 4.002, -2.83], [-2.001, 8.005, -2.83], [-6.004, 4.002, -2.83], [-6.004, 8.005, -2.83], [-4.002, 8.005, -1.415], [0.0, 0.0, -1.415], [0.0, 4.002, -1.415], [0.0, 8.005, -1.415], [-4.002, 4.002, -1.415], [-4.002, 10.006, 0.0], [0.0, 2.001, 0.0], [0.0, 6.004, 0.0], [0.0, 10.006, 0.0], [-4.002, 6.004, 0.0], [-2.001, 6.004, 1.415], [-2.001, 10.006, 1.415], [-6.004, 6.004, 1.415], [2.001, 6.004, 1.415], [-2.001, 2.001, 1.415], [-2.001, 8.005, 2.83], [-6.004, 4.002, 2.83], [-6.004, 8.005, 2.83], [2.001, 8.005, 2.83], [-2.001, 4.002, 2.83], [0.0, 4.002, 4.245], [0.0, 8.005, 4.245], [-4.002, 4.002, 4.245], [-4.002, 8.005, 4.245], [4.002, 8.005, 4.245], [0.004, 5.993, 5.665], [0.007, 10.01, 5.682], [-4.001, 6.002, 5.666], [-3.998, 10.001, 5.684], [-0.025, 2.008, 5.665], [-6.029, 6.02, 7.023], [-1.992, 5.976, 7.052], [1.997, 5.996, 7.07], [-1.989, 9.992, 7.078], [-2.007, 2.033, 7.099], [-5.991, 4.044, 8.45], [1.99, 8.01, 8.482], [-2.0, 7.936, 8.486], [1.966, 3.975, 8.507], [-1.982, 4.044, 8.587], [-3.983, 11.981, 9.8], [-0.002, 7.97, 9.863], [-4.016, 7.939, 9.852], [-4.045, 4.085, 9.881], [0.026, 4.024, 10.007], [-4.029, 9.95, 11.143], [-0.193, 10.046, 11.191], [0.022, 1.887, 11.34], [0.231, 6.143, 11.571], [-3.946, 6.018, 11.594], [1.741, 3.563, 13.05], [-2.238, 8.703, 13.032], [-2.198, 2.026, 13.191], [-4.881, 3.564, 13.717], [2.967, 6.306, 13.772], [-1.046, 4.935, 13.855], [0.342, 1.055, 14.361], [0.326, 7.657, 14.415], [-3.699, 6.378, 14.473], [0.339, 3.316, 14.753], [-5.027, 8.177, 14.786], [-1.022, 9.466, 14.768], [-3.655, 8.623, 14.774], [-3.66, 1.901, 14.869], [-1.005, 2.816, 14.876], [-2.813, 10.499, 15.192], [1.2, 5.122, 15.442], [-2.831, 3.779, 15.42], [-5.987, 4.375, 15.688], [-4.639, 4.809, 15.78], [3.386, 7.483, 15.753], [-0.632, 6.155, 15.79], [-1.997, 5.719, 15.8], [2.032, 7.031, 15.806], [-1.967, 7.949, 16.348], [-1.952, 1.244, 16.349], [-5.999, 6.602, 16.326], [-0.682, 4.062, 16.98], [-4.62, 9.408, 16.957], [-4.744, 2.699, 16.953], [0.609, 6.868, 17.633], [-7.386, 4.179, 17.6], [-3.402, 5.543, 17.623], [-0.731, 8.664, 18.233], [-0.726, 1.977, 18.217], [-4.736, 7.343, 18.179], [0.598, 2.422, 18.213], [-3.403, 7.774, 18.225], [0.594, 9.114, 18.204], [-2.531, 9.628, 18.757], [-2.557, 2.997, 18.553], [1.458, 4.316, 18.629], [-5.688, 3.522, 19.072], [-1.691, 4.86, 19.064], [2.315, 6.205, 19.064], [-0.359, 5.294, 19.096], [-4.365, 10.654, 19.068], [-4.364, 3.973, 19.045], [-1.686, 7.094, 19.658], [2.299, 8.45, 19.674], [-5.696, 5.77, 19.651], [-0.454, 3.228, 20.326], [-4.423, 8.575, 20.316], [-0.351, 9.935, 20.335], [0.901, 6.028, 20.952], [-3.117, 11.392, 20.936], [-3.126, 4.697, 20.938]]}, "structure_relaxed_in_r2scan": {"lattice_angstrom": [[4.002, 8.005, 0.0], [-8.005, 4.002, 0.0], [-0.941, 0.868, 37.409]], "species": ["C", "C", "C", "C", "C", "C", "Ru", "Ru", "Ru", "C", "C", "C", "C", "C", "C", "Sc", "Sc", "Sc", "Sc", "Sc", "Sc", "Sc", "Sc", "Sc", "Te", "Te", "Te", "Te", "Te", "Be", "Be", "Be", "Be", "Be", "Te", "Te", "Te", "Te", "Te", "Be", "Be", "Be", "Be", "Be", "Te", "Te", "Te", "Te", "Te", "Be", "Be", "Be", "Be", "Be", "Te", "Te", "Te", "Te", "Te", "Be", "Be", "Be", "Be", "Be", "Te", "Te", "Te", "Te", "Te", "Be", "Be", "Be", "Be", "Be", "Te", "Te", "Te", "Te", "Te", "Be", "Be", "Be", "Be", "Be", "Te", "Te", "Te", "Te", "Te", "Be", "Be", "Be", "Be", "Be", "Te", "Te", "Te", "Te", "Te", "Be", "Be", "Be", "Be", "Be", "Te", "Te", "Te", "Te", "Te", "Sc", "Sc", "Sc", "Sc", "Sc", "Sc", "Sc", "Sc", "Sc", "C", "C", "C", "C", "C", "C", "Ru", "Ru", "Ru", "C", "C", "C", "C", "C", "C", "Sc", "Sc", "Sc", "Sc", "Sc", "Sc", "Sc", "Sc", "Sc", "C", "C", "C", "C", "C", "C", "Ru", "Ru", "Ru", "C", "C", "C", "C", "C", "C", "Sc", "Sc", "Sc", "Sc", "Sc", "Sc", "Sc", "Sc", "Sc"], "cartesian_positions_angstrom": [[-2.129, 6.086, -15.843], [-7.484, 4.294, -15.807], [-6.127, 4.756, -15.81], [-3.481, 5.644, -15.832], [0.532, 6.986, -15.801], [1.87, 7.433, -15.765], [-1.28, 7.982, -15.386], [-5.287, 6.616, -15.296], [-1.278, 1.28, -15.251], [-3.113, 8.952, -14.932], [-0.415, 9.867, -14.876], [-0.425, 3.165, -14.887], [-3.07, 2.299, -14.843], [-4.446, 8.478, -14.853], [0.925, 3.604, -14.823], [-0.409, 5.432, -14.461], [-4.449, 10.743, -14.4], [-4.417, 4.117, -14.342], [-3.085, 6.82, -13.874], [-7.132, 5.414, -13.832], [0.79, 8.177, -13.736], [-1.921, 9.728, -13.216], [-1.798, 3.155, -13.101], [-5.851, 8.259, -13.005], [-0.062, 5.964, -11.557], [-4.086, 5.927, -11.36], [-4.125, 10.179, -11.412], [0.131, 9.97, -11.277], [0.088, 2.041, -11.155], [-2.041, 5.979, -9.999], [1.901, 5.988, -9.962], [-2.034, 10.02, -9.942], [-5.94, 6.036, -9.806], [-1.93, 2.013, -9.786], [-2.008, 7.997, -8.559], [-5.992, 3.983, -8.478], [-1.994, 4.04, -8.466], [1.986, 7.97, -8.483], [2.006, 4.044, -8.456], [-0.023, 8.01, -7.091], [-3.985, 8.022, -7.083], [4.003, 7.98, -7.074], [-3.995, 3.999, -7.059], [0.001, 4.015, -7.051], [-0.002, 10.001, -5.659], [-4.004, 6.013, -5.665], [-3.992, 10.0, -5.65], [-0.001, 1.992, -5.667], [-0.005, 6.017, -5.654], [2.001, 6.004, -4.245], [-2.001, 2.001, -4.245], [-2.001, 6.004, -4.245], [-2.001, 10.006, -4.245], [-6.004, 6.004, -4.245], [2.001, 8.005, -2.83], [-2.001, 4.002, -2.83], [-2.001, 8.005, -2.83], [-6.004, 4.002, -2.83], [-6.004, 8.005, -2.83], [-4.002, 8.005, -1.415], [0.0, 0.0, -1.415], [0.0, 4.002, -1.415], [0.0, 8.005, -1.415], [-4.002, 4.002, -1.415], [-4.002, 10.006, 0.0], [0.0, 2.001, 0.0], [0.0, 6.004, 0.0], [0.0, 10.006, 0.0], [-4.002, 6.004, 0.0], [-2.001, 6.004, 1.415], [-2.001, 10.006, 1.415], [-6.004, 6.004, 1.415], [2.001, 6.004, 1.415], [-2.001, 2.001, 1.415], [-2.001, 8.005, 2.83], [-6.004, 4.002, 2.83], [-6.004, 8.005, 2.83], [2.001, 8.005, 2.83], [-2.001, 4.002, 2.83], [0.0, 4.002, 4.245], [0.0, 8.005, 4.245], [-4.002, 4.002, 4.245], [-4.002, 8.005, 4.245], [4.002, 8.005, 4.245], [0.002, 5.995, 5.657], [0.006, 10.009, 5.663], [-4.001, 5.996, 5.651], [-4.001, 10.007, 5.668], [-0.023, 2.003, 5.655], [-6.023, 6.0, 7.035], [-1.998, 5.981, 7.069], [1.999, 5.992, 7.08], [-1.989, 9.998, 7.075], [-2.015, 2.024, 7.102], [-5.996, 4.026, 8.471], [1.992, 8.012, 8.485], [-1.997, 7.97, 8.463], [1.978, 3.962, 8.46], [-2.006, 4.025, 8.557], [-3.993, 11.97, 9.86], [-0.009, 7.937, 9.886], [-4.013, 7.933, 9.845], [-4.044, 4.098, 9.947], [0.028, 4.016, 9.959], [-4.054, 9.915, 11.161], [-0.192, 10.029, 11.247], [0.035, 1.919, 11.34], [0.134, 6.015, 11.409], [-3.938, 6.1, 11.534], [1.816, 3.564, 13.052], [-2.248, 8.767, 13.114], [-2.158, 2.078, 13.23], [-4.883, 3.657, 13.796], [3.01, 6.399, 13.852], [-0.991, 5.045, 13.877], [0.376, 1.098, 14.406], [0.362, 7.726, 14.428], [-3.656, 6.43, 14.481], [0.369, 3.371, 14.842], [-4.989, 8.247, 14.842], [-0.994, 9.548, 14.877], [-3.639, 8.691, 14.909], [-3.645, 1.974, 14.922], [-0.962, 2.898, 14.93], [-2.792, 10.573, 15.274], [1.213, 5.214, 15.361], [-2.796, 3.874, 15.374], [-5.943, 4.413, 15.793], [-4.603, 4.866, 15.818], [3.417, 7.551, 15.821], [-0.592, 6.196, 15.862], [-1.947, 5.766, 15.85], [2.064, 7.09, 15.855], [-1.932, 7.998, 16.403], [-1.936, 1.315, 16.406], [-5.95, 6.665, 16.381], [-0.637, 4.107, 17.07], [-4.606, 9.454, 17.055], [-4.692, 2.754, 17.052], [0.659, 6.903, 17.707], [-7.356, 4.229, 17.693], [-3.369, 5.569, 17.703], [-0.692, 8.698, 18.286], [-0.694, 2.023, 18.281], [-4.702, 7.366, 18.254], [0.641, 2.47, 18.259], [-3.362, 7.806, 18.282], [0.642, 9.146, 18.28], [-2.502, 9.677, 18.777], [-2.512, 3.034, 18.666], [1.491, 4.359, 18.693], [-5.656, 3.569, 19.152], [-1.654, 4.905, 19.149], [2.349, 6.242, 19.166], [-0.314, 5.343, 19.168], [-4.321, 10.69, 19.158], [-4.323, 4.018, 19.152], [-1.652, 7.143, 19.722], [2.346, 8.485, 19.742], [-5.672, 5.813, 19.73], [-0.391, 3.261, 20.377], [-4.403, 8.596, 20.354], [-0.318, 9.963, 20.383], [0.93, 6.043, 21.038], [-3.064, 11.406, 21.031], [-3.085, 4.718, 21.03]]}}, {"contact_face": "(001)", "contact_strains_percent": [6.9, 0.7], "area_angstrom2": 96.1, "formula": "C48Be48Ru12Sc45Te55", "electron_barrier_eV": 1.19, "hole_barrier_eV": 1.22, "interface_energy_J_per_m2": 0.18, "rough_electron_barriers_at_the_semiconductors_upper_and_lower_faces_from_the_field_in_its_middle_eV": [0.78, 1.59], "k_mesh": [6, 2, 1], "largest_force_eV_per_angstrom": 0.092, "relaxation_settled": true, "thickest_mixed_layer_angstrom": 0.0, "contact_atoms": 105, "contact_atoms_over_3.6_angstrom_from_the_semiconductors": 82, "structure_from_the_learned_potential": {"lattice_angstrom": [[4.002, 4.002, 0.0], [-12.007, 12.007, 0.0], [0.99, 2.74, 39.249]], "species": ["C", "C", "C", "C", "C", "C", "C", "C", "C", "C", "C", "C", "Sc", "Sc", "Sc", "Sc", "Sc", "Sc", "Sc", "Sc", "Sc", "Sc", "Sc", "Te", "Te", "Te", "Te", "Te", "Te", "Te", "Be", "Be", "Be", "Be", "Be", "Be", "Te", "Te", "Te", "Te", "Te", "Te", "Be", "Be", "Be", "Be", "Be", "Be", "Te", "Te", "Te", "Te", "Te", "Te", "Be", "Be", "Be", "Be", "Be", "Be", "Te", "Te", "Te", "Te", "Te", "Te", "Be", "Be", "Be", "Be", "Be", "Be", "Te", "Te", "Te", "Te", "Te", "Te", "Be", "Be", "Be", "Be", "Be", "Be", "Te", "Te", "Te", "Te", "Te", "Te", "Be", "Be", "Be", "Be", "Be", "Be", "Te", "Te", "Te", "Te", "Te", "Te", "Be", "Be", "Be", "Be", "Be", "Be", "Te", "Te", "Te", "Te", "Te", "Te", "Be", "Be", "Be", "Be", "Be", "Be", "Te", "Te", "Te", "Te", "Te", "Te", "Sc", "Sc", "Sc", "Sc", "Sc", "Sc", "Sc", "Sc", "Sc", "Sc", "C", "C", "C", "C", "C", "C", "C", "C", "C", "C", "C", "C", "Ru", "Ru", "Ru", "Ru", "Ru", "Ru", "Sc", "Sc", "Sc", "Sc", "Sc", "Sc", "C", "C", "C", "C", "C", "C", "C", "C", "C", "C", "C", "C", "Sc", "Sc", "Sc", "Sc", "Sc", "Sc", "Sc", "Sc", "Sc", "Sc", "Sc", "Sc", "C", "C", "C", "C", "C", "C", "C", "C", "C", "C", "C", "C", "Ru", "Ru", "Ru", "Ru", "Ru", "Ru", "Sc", "Sc", "Sc", "Sc", "Sc", "Sc"], "cartesian_positions_angstrom": [[-2.464, 5.284, -15.174], [0.791, 4.464, -15.248], [-11.804, 11.825, -15.305], [-2.171, 6.618, -15.162], [-4.829, 12.062, -15.261], [-8.236, 12.675, -15.312], [-8.408, 11.225, -15.299], [0.4, 1.268, -15.276], [-5.449, 7.409, -15.142], [-5.022, 10.61, -15.201], [1.052, 5.905, -15.159], [-5.743, 5.96, -15.057], [-6.322, 13.956, -14.844], [2.326, 2.51, -14.815], [-6.945, 9.384, -14.786], [-1.072, 3.148, -14.747], [-3.598, 8.708, -14.55], [-0.289, 7.962, -14.4], [0.352, 0.45, -13.148], [-8.335, 11.99, -13.162], [-5.052, 11.509, -13.103], [0.966, 4.919, -13.07], [-5.77, 6.954, -12.992], [-6.334, 14.019, -12.027], [2.307, 2.432, -12.0], [-1.062, 2.698, -11.967], [-7.035, 9.541, -11.964], [-3.862, 5.729, -11.482], [-3.666, 9.537, -11.432], [-0.364, 6.274, -11.133], [-5.689, 9.886, -9.948], [-5.739, 5.87, -9.937], [1.687, 6.164, -9.882], [-2.198, 5.996, -9.74], [-9.119, 14.07, -9.607], [-6.894, 14.01, -9.623], [-5.985, 11.928, -8.626], [-5.95, 7.917, -8.557], [2.029, 4.105, -8.546], [-10.004, 12.027, -8.546], [-2.04, 8.006, -8.393], [-2.037, 4.026, -8.387], [-8.003, 11.925, -7.125], [-4.008, 11.995, -7.143], [0.018, 0.087, -7.089], [0.043, 4.01, -7.073], [-4.031, 8.022, -7.02], [-0.026, 7.993, -6.991], [-7.999, 9.966, -5.688], [-7.992, 14.0, -5.729], [-4.012, 6.013, -5.635], [-4.016, 10.028, -5.667], [0.014, 2.03, -5.646], [0.002, 5.99, -5.634], [-2.001, 10.006, -4.245], [-6.004, 10.006, -4.245], [2.001, 6.004, -4.245], [-2.001, 6.004, -4.245], [-6.004, 14.008, -4.245], [2.001, 2.001, -4.245], [-6.004, 8.005, -2.83], [-6.004, 12.007, -2.83], [-2.001, 4.002, -2.83], [-2.001, 8.005, -2.83], [-10.006, 12.007, -2.83], [2.001, 4.002, -2.83], [0.0, 8.005, -1.415], [-4.002, 8.005, -1.415], [4.002, 4.002, -1.415], [0.0, 4.002, -1.415], [-4.002, 12.007, -1.415], [-8.005, 12.007, -1.415], [-4.002, 6.004, 0.0], [-4.002, 10.006, 0.0], [0.0, 2.001, 0.0], [0.0, 6.004, 0.0], [-8.005, 10.006, 0.0], [-8.005, 14.008, 0.0], [2.001, 6.004, 1.415], [-2.001, 6.004, 1.415], [-6.004, 14.008, 1.415], [2.001, 2.001, 1.415], [-2.001, 10.006, 1.415], [-6.004, 10.006, 1.415], [-2.001, 4.002, 2.83], [-2.001, 8.005, 2.83], [-10.006, 12.007, 2.83], [2.001, 4.002, 2.83], [-6.004, 8.005, 2.83], [-6.004, 12.007, 2.83], [4.002, 4.002, 4.245], [0.0, 4.002, 4.245], [-4.002, 12.007, 4.245], [-8.005, 12.007, 4.245], [0.0, 8.005, 4.245], [-4.002, 8.005, 4.245], [0.015, 2.005, 5.676], [-0.001, 6.002, 5.667], [-8.006, 10.005, 5.677], [-7.983, 14.014, 5.67], [-4.019, 5.997, 5.676], [-4.025, 9.998, 5.669], [-2.037, 9.95, 7.056], [2.034, 2.057, 7.056], [-6.017, 9.965, 7.066], [-9.995, 10.047, 7.067], [-2.006, 5.983, 7.064], [-2.001, 2.02, 7.064], [-6.002, 12.005, 8.463], [-2.005, 3.999, 8.493], [-6.043, 7.941, 8.508], [-9.967, 12.068, 8.508], [2.05, 4.026, 8.507], [-2.054, 7.978, 8.506], [-0.036, 8.009, 9.872], [0.028, 3.989, 9.869], [-7.956, 12.105, 9.864], [-4.052, 11.908, 9.869], [-4.048, 7.821, 9.9], [0.04, 0.182, 9.902], [-0.012, 5.997, 11.194], [-7.761, 14.157, 11.357], [-4.236, 9.846, 11.359], [-7.999, 10.002, 11.366], [-4.083, 5.905, 11.466], [0.07, 2.092, 11.461], [-5.994, 11.999, 12.654], [-9.647, 12.465, 12.673], [-6.36, 7.54, 12.68], [-1.788, 5.833, 13.488], [1.753, 6.205, 13.482], [1.109, 3.28, 14.19], [-1.126, 8.736, 14.217], [-4.492, 9.453, 14.301], [-7.488, 14.532, 14.308], [-7.99, 9.998, 14.256], [0.032, 5.285, 14.787], [-2.633, 10.697, 14.751], [-9.362, 13.303, 14.735], [-0.058, 6.73, 14.798], [-6.048, 11.256, 14.762], [-5.929, 12.735, 14.762], [2.997, 4.614, 14.825], [-9.59, 11.839, 14.788], [-3.033, 7.412, 14.846], [-6.405, 8.156, 14.8], [-3.427, 6.071, 14.982], [-0.604, 1.94, 14.973], [-0.399, 3.613, 16.376], [-9.262, 14.989, 16.342], [-3.646, 4.403, 16.414], [-6.395, 9.726, 16.397], [-2.756, 9.028, 16.394], [-9.544, 10.27, 16.383], [1.566, 5.681, 16.496], [-11.08, 12.885, 16.372], [-1.615, 6.345, 16.504], [-4.278, 11.652, 16.349], [-4.929, 7.116, 16.408], [-7.692, 12.354, 16.342], [-0.162, 5.29, 18.002], [3.144, 4.575, 17.908], [-3.434, 6.009, 17.989], [-6.097, 11.297, 17.91], [-2.732, 10.658, 17.946], [-9.468, 11.926, 17.899], [-0.602, 2.007, 17.926], [-9.257, 13.36, 17.886], [0.109, 6.73, 18.009], [-6.515, 8.078, 17.952], [-3.17, 7.433, 17.978], [-5.85, 12.708, 17.905], [-2.026, 4.008, 18.689], [1.24, 3.315, 18.646], [-1.274, 8.696, 18.722], [-7.977, 10.0, 18.68], [-4.602, 9.356, 18.67], [-7.379, 14.653, 18.594], [-0.714, 1.298, 20.101], [-9.34, 12.649, 20.092], [-0.064, 6.008, 20.199], [-6.603, 7.358, 20.181], [-3.345, 6.706, 20.201], [-5.938, 11.994, 20.136], [1.407, 4.019, 20.863], [-11.222, 11.366, 20.815], [-1.932, 4.722, 20.915], [-4.498, 10.07, 20.906], [-5.223, 5.408, 20.957], [-7.813, 10.712, 20.879], [-2.174, 3.3, 20.9], [1.16, 2.604, 20.854], [-1.484, 7.992, 20.954], [-8.05, 9.289, 20.901], [-4.742, 8.648, 20.922], [-7.444, 13.947, 20.822], [1.677, 5.626, 22.374], [-11.057, 13.0, 22.324], [-1.847, 6.394, 22.513], [-4.196, 11.699, 22.449], [-4.935, 7.013, 22.558], [-7.621, 12.35, 22.347], [-0.394, 3.663, 22.444], [-9.023, 14.978, 22.378], [-3.691, 4.313, 22.485], [-6.255, 9.703, 22.511], [-3.008, 9.051, 22.53], [-9.634, 10.355, 22.395]]}, "structure_relaxed_in_r2scan": {"lattice_angstrom": [[4.002, 4.002, 0.0], [-12.007, 12.007, 0.0], [0.969, 2.748, 39.257]], "species": ["C", "C", "C", "C", "C", "C", "C", "C", "C", "C", "C", "C", "Sc", "Sc", "Sc", "Sc", "Sc", "Sc", "Sc", "Sc", "Sc", "Sc", "Sc", "Te", "Te", "Te", "Te", "Te", "Te", "Te", "Be", "Be", "Be", "Be", "Be", "Be", "Te", "Te", "Te", "Te", "Te", "Te", "Be", "Be", "Be", "Be", "Be", "Be", "Te", "Te", "Te", "Te", "Te", "Te", "Be", "Be", "Be", "Be", "Be", "Be", "Te", "Te", "Te", "Te", "Te", "Te", "Be", "Be", "Be", "Be", "Be", "Be", "Te", "Te", "Te", "Te", "Te", "Te", "Be", "Be", "Be", "Be", "Be", "Be", "Te", "Te", "Te", "Te", "Te", "Te", "Be", "Be", "Be", "Be", "Be", "Be", "Te", "Te", "Te", "Te", "Te", "Te", "Be", "Be", "Be", "Be", "Be", "Be", "Te", "Te", "Te", "Te", "Te", "Te", "Be", "Be", "Be", "Be", "Be", "Be", "Te", "Te", "Te", "Te", "Te", "Te", "Sc", "Sc", "Sc", "Sc", "Sc", "Sc", "Sc", "Sc", "Sc", "Sc", "C", "C", "C", "C", "C", "C", "C", "C", "C", "C", "C", "C", "Ru", "Ru", "Ru", "Ru", "Ru", "Ru", "Sc", "Sc", "Sc", "Sc", "Sc", "Sc", "C", "C", "C", "C", "C", "C", "C", "C", "C", "C", "C", "C", "Sc", "Sc", "Sc", "Sc", "Sc", "Sc", "Sc", "Sc", "Sc", "Sc", "Sc", "Sc", "C", "C", "C", "C", "C", "C", "C", "C", "C", "C", "C", "C", "Ru", "Ru", "Ru", "Ru", "Ru", "Ru", "Sc", "Sc", "Sc", "Sc", "Sc", "Sc"], "cartesian_positions_angstrom": [[-2.427, 5.26, -15.12], [0.817, 4.467, -15.253], [-11.819, 11.845, -15.311], [-2.175, 6.627, -15.113], [-4.79, 12.032, -15.306], [-8.184, 12.645, -15.342], [-8.424, 11.21, -15.336], [0.448, 1.262, -15.289], [-5.467, 7.368, -15.184], [-5.03, 10.596, -15.255], [1.092, 5.889, -15.169], [-5.748, 5.933, -15.121], [-6.293, 13.935, -14.858], [2.357, 2.508, -14.854], [-6.911, 9.343, -14.823], [-1.083, 3.206, -14.715], [-3.559, 8.596, -14.593], [-0.283, 7.946, -14.471], [0.466, 0.453, -13.158], [-8.232, 11.964, -13.216], [-5.068, 11.473, -13.168], [0.998, 4.925, -13.061], [-5.841, 6.865, -13.023], [-6.262, 14.051, -12.022], [2.367, 2.46, -12.041], [-1.02, 2.615, -11.948], [-6.967, 9.421, -12.009], [-3.887, 5.794, -11.464], [-3.681, 9.605, -11.319], [-0.355, 6.255, -11.112], [-5.702, 9.868, -9.919], [-5.745, 5.922, -9.919], [1.685, 6.144, -9.878], [-2.198, 6.0, -9.746], [-9.068, 14.062, -9.582], [-6.921, 14.008, -9.597], [-5.997, 11.923, -8.593], [-5.948, 7.934, -8.496], [2.023, 4.094, -8.525], [-10.011, 12.027, -8.519], [-2.027, 8.014, -8.384], [-2.043, 4.023, -8.387], [-8.008, 11.932, -7.121], [-4.01, 11.994, -7.131], [0.01, 0.081, -7.09], [0.032, 4.006, -7.084], [-4.015, 8.028, -7.012], [-0.02, 7.985, -6.998], [-8.006, 9.969, -5.667], [-7.995, 14.004, -5.708], [-4.006, 6.009, -5.626], [-4.011, 10.03, -5.645], [0.009, 2.03, -5.634], [-0.002, 5.986, -5.629], [-2.001, 10.006, -4.245], [-6.004, 10.006, -4.245], [2.001, 6.004, -4.245], [-2.001, 6.004, -4.245], [-6.004, 14.008, -4.245], [2.001, 2.001, -4.245], [-6.004, 8.005, -2.83], [-6.004, 12.007, -2.83], [-2.001, 4.002, -2.83], [-2.001, 8.005, -2.83], [-10.006, 12.007, -2.83], [2.001, 4.002, -2.83], [0.0, 8.005, -1.415], [-4.002, 8.005, -1.415], [4.002, 4.002, -1.415], [0.0, 4.002, -1.415], [-4.002, 12.007, -1.415], [-8.005, 12.007, -1.415], [-4.002, 6.004, 0.0], [-4.002, 10.006, 0.0], [0.0, 2.001, 0.0], [0.0, 6.004, 0.0], [-8.005, 10.006, 0.0], [-8.005, 14.008, 0.0], [2.001, 6.004, 1.415], [-2.001, 6.004, 1.415], [-6.004, 14.008, 1.415], [2.001, 2.001, 1.415], [-2.001, 10.006, 1.415], [-6.004, 10.006, 1.415], [-2.001, 4.002, 2.83], [-2.001, 8.005, 2.83], [-10.006, 12.007, 2.83], [2.001, 4.002, 2.83], [-6.004, 8.005, 2.83], [-6.004, 12.007, 2.83], [4.002, 4.002, 4.245], [0.0, 4.002, 4.245], [-4.002, 12.007, 4.245], [-8.005, 12.007, 4.245], [0.0, 8.005, 4.245], [-4.002, 8.005, 4.245], [0.009, 2.011, 5.67], [-0.0, 6.004, 5.665], [-8.005, 10.006, 5.663], [-7.987, 14.017, 5.657], [-4.012, 5.994, 5.67], [-4.02, 9.998, 5.656], [-2.031, 9.961, 7.058], [2.031, 2.047, 7.059], [-6.012, 9.972, 7.065], [-9.997, 10.041, 7.066], [-1.999, 5.982, 7.083], [-2.004, 2.023, 7.084], [-6.002, 12.007, 8.459], [-2.002, 4.002, 8.512], [-6.041, 7.95, 8.491], [-9.968, 12.064, 8.492], [2.049, 4.02, 8.502], [-2.05, 7.988, 8.5], [-0.05, 8.024, 9.902], [0.048, 3.981, 9.904], [-7.961, 12.067, 9.87], [-4.043, 11.948, 9.871], [-4.044, 7.847, 9.909], [0.041, 0.159, 9.912], [-0.006, 6.004, 11.196], [-7.774, 14.132, 11.349], [-4.224, 9.881, 11.35], [-8.001, 10.007, 11.438], [-4.108, 5.94, 11.477], [0.099, 2.065, 11.48], [-5.994, 12.004, 12.745], [-9.584, 12.483, 12.717], [-6.421, 7.527, 12.725], [-1.778, 5.871, 13.512], [1.755, 6.149, 13.512], [1.104, 3.306, 14.294], [-1.121, 8.708, 14.294], [-4.48, 9.434, 14.34], [-7.515, 14.576, 14.337], [-7.994, 10.004, 14.353], [-0.001, 5.273, 14.824], [-2.631, 10.688, 14.815], [-9.369, 13.324, 14.802], [-0.032, 6.746, 14.826], [-6.086, 11.268, 14.848], [-5.9, 12.737, 14.846], [3.005, 4.639, 14.861], [-9.634, 11.888, 14.84], [-3.034, 7.379, 14.866], [-6.368, 8.122, 14.85], [-3.414, 6.023, 14.991], [-0.615, 1.99, 14.99], [-0.441, 3.631, 16.447], [-9.146, 14.976, 16.378], [-3.627, 4.384, 16.464], [-6.204, 9.692, 16.405], [-2.86, 9.041, 16.41], [-9.762, 10.316, 16.392], [1.574, 5.673, 16.509], [-11.098, 12.947, 16.416], [-1.62, 6.339, 16.515], [-4.257, 11.724, 16.394], [-4.914, 7.068, 16.435], [-7.72, 12.29, 16.386], [-0.176, 5.288, 18.024], [3.143, 4.583, 17.96], [-3.425, 5.996, 18.01], [-6.098, 11.291, 17.928], [-2.739, 10.661, 17.96], [-9.497, 11.914, 17.921], [-0.619, 2.021, 17.971], [-9.251, 13.356, 17.919], [0.116, 6.725, 18.028], [-6.487, 8.096, 17.957], [-3.167, 7.43, 18.0], [-5.862, 12.72, 17.925], [-2.034, 4.006, 18.743], [1.257, 3.312, 18.692], [-1.294, 8.703, 18.738], [-7.975, 10.0, 18.664], [-4.598, 9.368, 18.708], [-7.388, 14.653, 18.667], [-0.728, 1.306, 20.156], [-9.351, 12.638, 20.112], [-0.054, 6.006, 20.205], [-6.612, 7.373, 20.169], [-3.333, 6.708, 20.21], [-5.961, 12.008, 20.138], [1.402, 4.038, 20.892], [-11.225, 11.375, 20.856], [-1.932, 4.726, 20.952], [-4.482, 10.073, 20.927], [-5.209, 5.413, 20.965], [-7.834, 10.711, 20.869], [-2.192, 3.295, 20.932], [1.143, 2.605, 20.878], [-1.478, 7.985, 20.957], [-8.059, 9.275, 20.894], [-4.738, 8.648, 20.936], [-7.469, 13.939, 20.857], [1.562, 5.656, 22.431], [-11.03, 12.988, 22.366], [-1.761, 6.351, 22.518], [-4.183, 11.679, 22.451], [-4.982, 7.021, 22.539], [-7.644, 12.341, 22.368], [-0.403, 3.644, 22.452], [-9.035, 14.987, 22.381], [-3.715, 4.344, 22.498], [-6.265, 9.706, 22.479], [-2.984, 9.016, 22.525], [-9.646, 10.336, 22.389]]}}], "notes_on_the_results": {"notes": ["in cells 1, 2 and 3 the two interfaces together are rich in the semiconductor's anions, as the search could choose among a face's endings and add atoms; a real contact with fewer to draw on could have another barrier", "the chemical potentials given are in the middle of the range that the two crystals allow; the search could add or remove atoms at those, as if from a reservoir, and the interface energy includes what that gained; had the two crystals been their only source, with pure elements left over, the same cells would give about 1.4 J/m², or less if those elements reacted in turn", "in 1 of its 3 cells the two crystals have mixed, so the interface isn't abrupt: the barrier there is that of the mixed layer found, and not of the contact's own crystal and face, and the interface energy includes the heat of that reaction, as far as this thin cell and short search let it go"]}, "run_times": ["structure search with the learned potential PET-MAD, 3 runs (166 to 245 atoms): 962 to 1,088 s each on 16 vCPUs (AMD EPYC, Intel Xeon).", "r²SCAN relaxation in our DFT code (245 atoms): 822 s on 60 vCPUs (AMD EPYC).", "r²SCAN single point in our DFT code (245 atoms): 713 s on 60 vCPUs (AMD EPYC).", "r²SCAN relaxation in our DFT code, 2 runs (166 to 208 atoms): 418 to 936 s each on 16 vCPUs (AMD EPYC).", "r²SCAN single point in our DFT code (166 atoms): 245 s on 16 vCPUs (AMD EPYC).", "r²SCAN single point in our DFT code (208 atoms): 278 s on 60 vCPUs (AMD EPYC)."]}